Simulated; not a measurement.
{"formula": "Ba6ZrS8", "space_group": "Fm-3m", "property": "dielectric response", "method": {"name": "r²SCAN perturbation theory for the field, and r²SCAN+rVV10 finite displacements for the vibrations, at 0 K", "program": "dft", "known_error": "In our tests against measurements, in r²SCAN, electronic permittivities under 5, in transition metals' compounds, were typically 10% off (4 crystals), and static ones under 20 were 4% off (85, mostly measured at room temperature)."}, "notes": ["The indices and the reflectance, at normal incidence, hold well below the gap and above the vibrations, and the polarisability is by Clausius and Mossotti's relation.", "Tensors have x along a and y in the plane of a and b, and a Born tensor is that of the atom at its site's listed position, with a row for each direction of the field. An element's sites are numbered in the structure's order.", "The listed frequencies are harmonic, at Γ and transverse, with each degenerate set given once. Stability away from Γ wasn't calculated.", "The remaining notes are on the crystal's structure and ground state.", "The gap in r²SCAN+rVV10 is typically 20 to 30% too narrow, by our tests."], "values": {"static_permittivity": 12.6, "electronic_permittivity": 4.45, "ionic_permittivity": 8.12, "refractive_index": 2.11, "principal_refractive_indices": [2.108, 2.108, 2.108], "birefringence": 0.0, "reflectance_below_the_gap": 0.127, "electronic_polarisability_Å3_per_formula_unit": 62.6, "static_permittivity_tensor": [[12.6, 0, 0], [0, 12.6, 0], [0, 0, 12.6]], "electronic_permittivity_tensor": [[4.45, 0, 0], [0, 4.45, 0], [0, 0, 4.45]], "born_charges_e": [{"site": "Ba", "mean": 2.59, "tensor": [[2.63, 0, 0], [0, 2.57, 1.11], [0, 1.11, 2.57]]}, {"site": "Zr", "mean": 4.44}, {"site": "S1", "mean": -2.51}, {"site": "S2", "mean": -2.5, "tensor": [[-3.02, 0, 0], [0, -2.24, 0], [0, 0, -2.24]]}], "infrared_active_frequencies_cm-1": [78, 91, 129, 186, 200, 214], "permittivity_that_each_adds": [0.01, 0.32, 3.92, 1.87, 1.9, 0.11], "other_optical_frequencies_cm-1": [50, 73, 90, 147, 180, 181, 200, 202, 247, 288], "highest_polar_longitudinal_frequency_cm-1": 285}, "structure": {"cell": {"a": 12.519}, "sites": [["Ba", "24d", 0, 0.25, 0.25], ["Zr", "4a", 0, 0, 0], ["S", "8c", 0.25, 0.25, 0.25], ["S", "24e", 0.2103, 0, 0]], "relaxed_in": "r²SCAN+rVV10", "starting_structure": "a calculated one, made by putting other elements into a structure from the Materials Project or the Crystallography Open Database and relaxing it with the learned potential PET-OMat"}, "ground_state": {"method": "r²SCAN+rVV10", "program": "dft", "energy_above_hull_meV_per_atom": 46, "magnetic_order": "none"}, "notes_on_the_results": {"notes": ["Of the 8.12 that the ions add to the mean permittivity, 3.92 comes from the vibration at 129 cm⁻¹ (kinetic energy 55% Ba, 35% S and 10% Zr), 1.90 from that at 200 cm⁻¹ (49% Zr and 41% S) and 1.87 from that at 186 cm⁻¹ (83% S and 16% Ba). The lowest vibration that adds 0.1 or more is at 91 cm⁻¹ (89% Ba), and adds 0.32. The polar vibrations' mean frequency, weighted by what each adds and taken over inverse squares, is 147 cm⁻¹.", "The lowest optical vibration's kinetic energy is 93% Ba, and the highest one's 100% S.", "The structure's symmetry forbids piezoelectricity."]}, "run_times": {"this_property": ["r²SCAN+rVV10 finite-difference Γ-point phonons with their ground state (15 atoms, 3×3×3 k-mesh): 23 s on 16 vCPUs (AMD EPYC).", "r²SCAN DFPT permittivity and Born charges with their ground state (15 atoms, 3×3×3 k-mesh, further k-points of its own for the field's response): 12 s on 16 vCPUs (AMD EPYC).", "Together these used 9.3 vCPU-minutes."]}}